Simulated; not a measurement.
{"property": "formation energy and charge levels of a defect in a 2D semiconductor or insulator", "host": "monolayer PtSe₂ (1T)", "formula": "PtSe2", "defect": "an adatom of H", "symbol": "H_ad", "series": ["Adatoms on monolayer PtSe₂, with what is put in changing", "Monolayers with H as an adatom, with the host changing"], "method": "Plane-wave PAW DFT in our DFT code, on a free-standing monolayer that repeats only in its plane, with no symmetry and no vibrations. r²SCAN+rVV10 made 87 rough relaxations in a cell of 36 sites at one k-point, from different sites, remade bonds, random moves and net spins, and from the lowest neutral shapes among 120 relaxations in the learned potential PET-MAD and in another. r²SCAN+rVV10 relaxed the lowest few at each charge in the main cell of 75 sites at Γ, and HSE06, which has no dispersion here, relaxed the lowest few of those, and each charge's shape at the next. r²SCAN+rVV10 also tried HSE06's lowest. rev-vdW-DF2 relaxed only r²SCAN+rVV10's lowest, or failing that HSE06's. Each of these three functionals has its own lattice, which is held. Forces were brought under 0.025 eV/Å. The charges from −2 to +2 were tried. The screened hybrid is a single point on HSE06's structure. It is r²SCAN with a share of exact exchange that follows the sheet's calculated screening, from 6% at short range to 100% at long range. Spin–orbit coupling is only in the values that name it, which are single points with any moment along the normal. Each listed charge's lowest state in the main cell was tested by our DFT code's search for lower electronic states. A charged cell is corrected to a lone defect by our own form of the dielectric-slab correction (after Komsa and others, Phys. Rev. X 4, 031044), with r²SCAN+rVV10's static polarisabilities and the far atoms' potentials.", "lab_check_and_known_error": "This kind missed its lab check for levels, sites and ionisation energies, and passed it for the type of doping. The levels were measured by tunnelling in Mo and W dichalcogenides on substrates, while these sheets are free, and are themselves uncertain by 0.1 to 0.35 eV. With spin–orbit shifts added, HSE06's one-electron levels missed 21 measured depths by 0.30 eV on average (14% of the gap, against a mark of 10%), mostly by being shallower, and ordered 87% of clearly different pairs rightly. Its charge transition levels missed 12 by 0.29 eV (15%), the screened hybrid's by 0.27 (14%), and both ordered only 55% rightly. HSE06 had the measured type of doping in 24 of 26 cases, and the site, shape or spin in 10 of 14, some of them measured on thicker crystals, and two hosts' ionisation energies missed by 3% on average. Before doubtful measurements were set aside those were 25 of 29, 10 of 15 and, for three hosts, 6%. No formation energy was checked against a measurement. In r²SCAN+rVV10, and mostly in Mo and W dichalcogenides, a cell about twice as large moved formation energies and levels by 0.02 eV on average (under 1% of the mean energy or gap), though a shallow carrier's can move by 0.2. In that functional VASP repeated 49 formation energies to 0.02 eV on average (0.7% of their mean size), and 99 levels to under 0.01 eV (0.3% of the gap). In 59 cases from across this kind, a search with three times the starts found an HSE06 state that was over 0.1 eV lower (4% of a typical gap) at 10 of 195 charges, by up to 0.85 eV, though at none in a Mo or W dichalcogenide.", "definitions": "A defect counts as named while its guests stay near their sites and no other atom leaves its own by most of a bond. Other defects of the same atoms, such as swaps, weren't searched in full. Charge transition levels are thermodynamic, between the lowest shapes and spins found at each charge, and include the weakly screened energy of charging a sheet in vacuum. Of the band gaps, only the screened hybrid's and G₀W₀'s have that energy too, so a level just beyond another method's edge (a negative depth) can be inside a free sheet's gap. The screened hybrid's depths can be a few tenths of an eV too large, as its gap is mostly wider than G₀W₀'s and lacks spin–orbit coupling. A substrate or a dielectric would narrow the gap, and make donors and acceptors shallower. A carrier spreads over the cell if its mean weight on the outer half of the atoms is over 60% of that on all. A charge that is only such a carrier isn't counted, and a method that doesn't hold a charge has no value for its levels. A defect that is positive at mid-gap acts as a donor, and one that is negative as an acceptor, while a neutral one may still be a deep trap. There two charges are given where a level lies within 0.1 eV, and a neutral defect's spread carrier counts as given up. The screening length is 2π times the in-plane polarisability. One-electron levels are Kohn–Sham eigenvalues above that method's valence band, aligned by the far atoms with no charge correction. They're among the ten bands on either side of the last filled one, less those that spread over the cell. Without spin or spin–orbit coupling each holds two electrons. HSE06's solid reservoirs have r²SCAN+rVV10's cells, which are scaled to its own minimum unless they hold layers, chains or molecules. In a limit that is rich in one of the host's elements, the monolayer sets the other's, and no further compound is considered. A method in which the monolayer is unstable against its elements has no such limits. Heights count from the bent sheet, and nearest atoms are in Å from the defect's middle, with z along the normal. Moments are Hirshfeld's. A small v is a vacancy.", "notes": ["HSE06 suits metals poorly, so its formation energies that rest on metallic Pt are less sure, though the levels don't rest on that. In HSE06, r²SCAN+rVV10 and rev-vdW-DF2 that metal has a cohesion of about 4.9, 6.1 and 5.9 eV an atom.", "H_ad(0) is counted, in r²SCAN+rVV10 and the runs that start from it, with another shape. There: One H lies 1.28 Å from the sheet's middle plane, bridging two atoms, with 1 Se at 1.60 Å and 1 Pt at 1.80 Å. Of the host's atoms, these have drawn apart: Pt–Se from 2.51 to 3.25 Å. The sheet bends by 0.1 Å across the cell.", "At the charge +2, r²SCAN+rVV10 didn't hold a further hole at the defect.", "At the charge -2, r²SCAN+rVV10 didn't hold a further electron at the defect."], "host_values": {"lattice_constants_Å": {"HSE06": [3.692], "r²SCAN+rVV10": [3.684], "rev-vdW-DF2": [3.719]}, "bonds_in_HSE06_Å": {"Pt–Se": [2.5]}, "band_gap_eV": {"HSE06": 1.98, "screened hybrid": 2.47, "r²SCAN+rVV10": 1.57, "rev-vdW-DF2": 1.3, "r²SCAN+rVV10 with spin–orbit coupling": 1.4, "G₀W₀ from r²SCAN, on HSE06's structure": 2.35}, "valence_band_from_the_vacuum_eV": {"HSE06": -6.13, "screened hybrid": -6.44, "r²SCAN+rVV10": -5.95, "rev-vdW-DF2": -5.86, "r²SCAN+rVV10 with spin–orbit coupling": -5.75}, "static_screening_length_in_r²SCAN+rVV10_Å": 45.9, "formation_energy_eV_per_formula_unit": {"HSE06": -1.55, "r²SCAN+rVV10": -1.06, "rev-vdW-DF2": -0.88}}, "formation_energy_when_neutral_eV": {"caution": "Some of these results are doubtful; see the notes after them.", "from H₂ gas": {"HSE06": 0.93, "r²SCAN+rVV10": 0.93, "rev-vdW-DF2": 0.93}, "notes_on_the_results": {"caution": ["At the charge 0, r²SCAN+rVV10 has another shape or spin than HSE06, and rev-vdW-DF2 starts from that."]}}, "energy_released_as_the_free_neutral_atom_joins_the_sheet_eV": {"HSE06": 1.34, "r²SCAN+rVV10": 1.41, "rev-vdW-DF2": 1.5}, "charge_with_the_Fermi_level_at_mid_gap": {"HSE06": "0", "screened hybrid": "0", "r²SCAN+rVV10": "0", "rev-vdW-DF2": "0"}, "charges_stable_within_the_gap": {"HSE06": [1, 0, -1], "screened hybrid": [1, 0, -1]}, "charge_transition_levels": [{"transition": "(+1/0)", "caution": "Some of these results are doubtful; see the notes after them.", "from_the_vacuum_eV": {"HSE06": -5.39, "screened hybrid": -5.45, "r²SCAN+rVV10": -5.45, "rev-vdW-DF2": -5.47, "r²SCAN+rVV10 with spin–orbit coupling": -5.45}, "above_the_valence_band_eV": {"HSE06": 0.75, "screened hybrid": 1.0, "r²SCAN+rVV10": 0.5, "rev-vdW-DF2": 0.39, "r²SCAN+rVV10 with spin–orbit coupling": 0.3}, "below_the_conduction_band_eV": {"HSE06": 1.23, "screened hybrid": 1.48, "r²SCAN+rVV10": 1.07, "rev-vdW-DF2": 0.92, "r²SCAN+rVV10 with spin–orbit coupling": 1.09}, "notes_on_the_results": {"caution": ["At the charge 0, r²SCAN+rVV10 has another shape or spin than HSE06, and rev-vdW-DF2 starts from that."]}}, {"transition": "(0/-1)", "caution": "Some of these results are doubtful; see the notes after them.", "from_the_vacuum_eV": {"HSE06": -4.44, "screened hybrid": -4.44, "r²SCAN+rVV10": -4.44, "rev-vdW-DF2": -4.58, "r²SCAN+rVV10 with spin–orbit coupling": -4.42}, "above_the_valence_band_eV": {"HSE06": 1.7, "screened hybrid": 2.01, "r²SCAN+rVV10": 1.51, "rev-vdW-DF2": 1.28, "r²SCAN+rVV10 with spin–orbit coupling": 1.33}, "below_the_conduction_band_eV": {"HSE06": 0.28, "screened hybrid": 0.47, "r²SCAN+rVV10": 0.06, "rev-vdW-DF2": 0.03, "r²SCAN+rVV10 with spin–orbit coupling": 0.06}, "notes_on_the_results": {"caution": ["At the charge 0, r²SCAN+rVV10 has another shape or spin than HSE06, and rev-vdW-DF2 starts from that."]}}], "agreement_of_the_methods": "HSE06, r²SCAN+rVV10 and rev-vdW-DF2 agree on the sign of the formation energy from the elements, and span 0.00 eV, or 0% of the largest. HSE06, screened hybrid, r²SCAN+rVV10 and rev-vdW-DF2 agree on its charge at mid-gap. From the vacuum, the 4 functionals' (+1/0) levels span 0.08 eV, or 4% of HSE06's gap. From the vacuum, the 4 functionals' (0/-1) levels span 0.14 eV, or 7% of HSE06's gap.", "states": [{"charge": 1, "method": "HSE06", "net_spin_μB": 0, "structure": "One H lies 1.39 Å beyond the sheet's outer plane of atoms, in line with a site of Se along the normal, with 1 Se at 1.48 Å.", "Bader_charges_e": ["H -0.01"], "one_electron_levels_in_the_gap_eV": {"HSE06": ["1.77: empty, 57% on Se, 39% on Pt"], "r²SCAN+rVV10 with spin–orbit coupling": ["1.14 (×2): empty"]}, "charge_correction_eV": 0.78, "nearest_atoms": ["H 0.00 0.00 2.72", "Se 0.00 0.00 1.24", "Pt 1.88 1.09 0.06", "Pt 0.00 -2.18 0.06", "Pt -1.89 1.09 0.06"]}, {"charge": 0, "method": "HSE06", "net_spin_μB": 1, "structure": "One H lies 1.15 Å beyond the sheet's outer plane of atoms, leaning from its nearest atom, with 1 Se at 1.49 Å. Of the host's atoms, these have drawn apart: Pt–Se from 2.50 to 3.05 Å.", "largest_moments_μB": ["Se 0.38", "Pt 0.34"], "Bader_charges_e": ["H -0.08"], "one_electron_levels_in_the_gap_eV": {"HSE06": ["0.40: up, filled, 65% on Se, 33% on Pt", "1.65: down, empty, 57% on Se, 39% on Pt"], "r²SCAN+rVV10 with spin–orbit coupling": ["0.22: filled", "0.80: empty"]}, "nearest_atoms": ["H 0.00 0.00 2.55", "Se -1.04 0.60 1.67", "Se 0.59 -2.50 1.40", "Se 2.47 0.74 1.40", "Pt -1.26 -1.39 0.16", "Pt 0.58 1.79 0.16", "Pt 2.42 -1.39 0.09", "Se 0.56 -0.32 -1.17"], "next_states_found": [{"higher_by_eV": {"HSE06": 0.04}, "net_spin_μB": 1, "structure": "One H lies 0.01 Å beyond the sheet's outer plane of atoms, with 1 Se at 1.57 Å and 1 Pt at 1.85 Å. Of the host's atoms, these have drawn apart: Pt–Se from 2.50 to 3.25 Å. The sheet bends by 0.1 Å across the cell."}]}, {"charge": -1, "method": "HSE06", "net_spin_μB": 0, "structure": "One H lies 1.06 Å beyond the sheet's outer plane of atoms, leaning from its nearest atom, with 1 Se at 1.51 Å. Of the host's atoms, these have drawn apart: Pt–Se from 2.50 to 2.95 Å and Pt–Se from 2.50 to 3.00 Å. The sheet bends by 0.2 Å across the cell.", "Bader_charges_e": ["H -0.12"], "one_electron_levels_in_the_gap_eV": {"HSE06": ["0.91: filled, 67% on Se, 31% on Pt"], "r²SCAN+rVV10 with spin–orbit coupling": ["0.81 (×2): filled"]}, "charge_correction_eV": 0.75, "nearest_atoms": ["H 0.00 0.00 2.46", "Se -1.10 0.64 1.65", "Se 2.41 0.76 1.42", "Se 0.55 -2.47 1.42", "Pt 0.53 1.82 0.16", "Pt -1.31 -1.37 0.16", "Pt 2.37 -1.37 0.10", "Se 0.51 -0.30 -1.16"]}], "lowest_neutral_shapes_of_the_search": [{"method": "r²SCAN+rVV10, roughly, in the small cell", "above_the_lowest_eV": 0.0, "net_spin_μB": 1, "structure": "One H lies 1.28 Å from the sheet's middle plane, bridging two atoms, with 1 Se at 1.60 Å and 1 Pt at 1.78 Å. Of the host's atoms, these have drawn apart: Pt–Se from 2.51 to 3.22 Å."}, {"method": "r²SCAN+rVV10, roughly, in the small cell", "above_the_lowest_eV": 0.01, "net_spin_μB": 1, "structure": "One H lies 1.15 Å beyond the sheet's outer plane of atoms, leaning from its nearest atom, with 1 Se at 1.50 Å. Of the host's atoms, these have drawn apart: Pt–Se from 2.51 to 2.99 Å."}], "run_times": ["r²SCAN+rVV10 single point in our DFT code (36 atoms): 16 s on 4 vCPUs (AMD EPYC).", "r²SCAN+rVV10 rough relaxations of the search, up to eight in turn, in our DFT code, 16 runs (37 atoms): 50 to 1,122 s each on 4 vCPUs (AMD EPYC, Intel Xeon).", "relaxations with a learned potential, and not DFT (37 atoms): 14 s on one shared H100.", "relaxations with the learned potential PET-MAD, and not DFT (37 atoms): 65 s on 16 vCPUs (AMD EPYC).", "r²SCAN+rVV10 single point in our DFT code, 5 runs (75 to 76 atoms): 33 to 96 s each on 16 vCPUs (AMD EPYC).", "r²SCAN+rVV10 relaxation in our DFT code, 9 runs (76 atoms): 67 to 499 s each on 16 vCPUs (AMD EPYC, Intel Xeon).", "HSE06 single point in our DFT code (75 atoms): 195 s on 16 vCPUs (AMD EPYC).", "HSE06 relaxation in our DFT code, 7 runs (76 atoms): 12 to 29 s each on one H200.", "HSE06 relaxation in our DFT code (76 atoms): 23 s on one H100.", "HSE06 search for a lower electronic state in our DFT code (76 atoms): 55 s on one H100.", "r²SCAN+rVV10 search for a lower electronic state in our DFT code, 4 runs (76 atoms): 161 to 246 s each on 16 vCPUs (AMD EPYC).", "screened hybrid single point in our DFT code (75 atoms): 23 s on one H200.", "screened hybrid single point with a search for a lower electronic state in our DFT code, 3 runs (76 atoms): 39 to 75 s each on one H200.", "rev-vdW-DF2 single point in our DFT code (75 atoms): 33 s on 16 vCPUs (AMD EPYC).", "rev-vdW-DF2 relaxation with a search for a lower electronic state in our DFT code, 3 runs (76 atoms): 80 to 228 s each on 16 vCPUs (AMD EPYC).", "r²SCAN+rVV10 spin–orbit single point in our DFT code (75 atoms): 12 s on one H100.", "r²SCAN+rVV10 spin–orbit single point with a search for a lower electronic state in our DFT code, 2 runs (76 atoms): 17 to 21 s each on one H200.", "HSE06 search for a lower electronic state in our DFT code, 2 runs (76 atoms): 31 to 43 s each on one H200.", "HSE06 search for a lower electronic state in our DFT code (76 atoms): 2,074 s on 16 vCPUs (Intel Xeon).", "screened hybrid single point with a search for a lower electronic state in our DFT code, in which at least one calculation stopped for want of memory (76 atoms): 2,276 s on 16 vCPUs (AMD EPYC).", "r²SCAN+rVV10 spin–orbit single point with a search for a lower electronic state in our DFT code (76 atoms): 34 s on one H100."]}